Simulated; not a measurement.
{"formula": "La2Ni4AgSb3", "space_group": "P-4m2", "property": "orbital make-up of the electronic states", "method": {"name": "r²SCAN, with Löwdin's projections of the states", "program": "our DFT code", "known_error": "In our tests on 61 crystals, our DFT code and VASP agreed within 0.05 eV on a centre and 1 point on a share nine times in ten, but another choice of orbitals often changes a share by 10 to 60% of itself, and typically moves a centre by 0.1 eV, or by 0.3 for an early metal's d and 0.7 for a metal's p."}, "notes": ["Our DFT code projects the states on free atoms' orbitals, made orthogonal by Löwdin's method, and our own script averages over energy, so counts and shares are approximate.", "A shell's centre is the mean energy of the middle 80% of its filled states, over all its element's atoms, and its marks are the means around their 10% and 90% points. Its count includes its share of the bonds, so a formally empty shell has one too.", "Energies are from the Fermi level, and states are counted down to −12 eV, or −17 for La 5d, Sb 5s and Sb 5p. A shell may have gaps between its marks, so its centre is a mean and needn't be a level. Weight in a distant band can pull a mark far out, and the centre too.", "Densities of states are of both spins, and are converged to about 5%, except beside narrow peaks and in dips. Those at the Fermi level are averaged over about 0.1 eV, so beside a steep edge they take in its tail.", "The rest of the states lies in shells that aren't named, such as most elements' outer s, or in no orbital, as between the atoms. Most metals' empty p shells aren't projected on, so their neighbours' counts and shares take in part of that weight.", "The d shell of La is wide enough to take in part of the neighbours' states, so its weight in the filled states and at the Fermi level can be too high.", "The f shell of La is empty in the free atom, so its count is mixed in from other states, and its weight in the filled states and at the Fermi level depends much on the projection.", "These states are calculated without spin–orbit coupling, which would split Sb 5p."], "structure": {"cell": {"a": 4.435, "c": 10.033}, "sites": [["La", "2g", 0, 0.5, 0.2412], ["Ni", "1a", 0, 0, 0], ["Ni", "1b", 0.5, 0.5, 0], ["Ni", "2g", 0, 0.5, 0.6241], ["Ag", "1c", 0.5, 0.5, 0.5], ["Sb", "1d", 0, 0, 0.5], ["Sb", "2g", 0, 0.5, 0.8723]], "relaxed_in": "r²SCAN", "starting_structure": "a calculated one from the Alexandria database"}, "values": {"filled_shells": {"La 5d": {"electrons_per_atom": 2.3, "centre_eV": -2.57, "lower_mark_eV": null, "upper_mark_eV": -0.4}, "La 4f": {"electrons_per_atom": 0.2, "centre_eV": -1.78, "lower_mark_eV": -4.8, "upper_mark_eV": -0.3}, "Ni 3d": {"electrons_per_atom": 9.0, "centre_eV": -1.65, "lower_mark_eV": -3.1, "upper_mark_eV": -0.7}, "Ag 4d": {"electrons_per_atom": 9.8, "centre_eV": -5.18, "lower_mark_eV": -5.8, "upper_mark_eV": -3.5}, "Sb 5s": {"electrons_per_atom": 1.5, "centre_eV": -10.13, "lower_mark_eV": -10.8, "upper_mark_eV": -6.8}, "Sb 5p": {"electrons_per_atom": 3.7, "centre_eV": -3.59, "lower_mark_eV": -5.5, "upper_mark_eV": -1.1}}, "states_at_the_fermi_level_per_eV_per_atom": 0.44, "mean_states_per_eV_per_atom_in_ranges_from_the_fermi_level": {"−1.5 to 0 eV": 1.28, "−0.3 to 0 eV": 0.63, "0 to 0.3 eV": 0.37, "0 to 1.5 eV": 0.4}, "shares_at_the_fermi_level_percent": {"Ni 3d": 44, "La 5d": 24, "Sb 5p": 17, "La 4f": 3, "Sb 5s": 1, "Ag 4d": 1, "the rest": 9}, "states_at_the_fermi_level_per_eV_per_atom_of_its_element": {"La 5d": 0.54, "La 4f": 0.075, "Ni 3d": 0.49, "Ag 4d": 0.047, "Sb 5s": 0.016, "Sb 5p": 0.26}}, "ground_state": {"method": "r²SCAN", "program": "our DFT code", "energy_above_hull_meV_per_atom": 24, "magnetic_order": "none"}, "notes_on_the_results": {"notes": ["Part of La 5d lies far down, among the s bands, which pull its lower mark down to −7.6 eV, so that isn't given as a value.", "Within 1.5 eV of the Fermi level the density of states, per eV and atom and averaged over about 0.1 eV, is highest (3.79) at the lower end of that range. Within 1.5 eV of the Fermi level it is lowest (0.28) at +1.30 eV."]}, "run_times": {"this_property": ["Our DFT code, r²SCAN single point with density of states (10 atoms, 256 k-points, 1,575-point k-mesh for the density of states): 38 s on 16 vCPUs (AMD EPYC)."]}}